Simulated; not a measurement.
{"formula": "TaMnIrAl", "space_group": "F-43m", "property": "elastic stiffness", "method": {"name": "r²SCAN, from the stresses under strains of about 1% with the atoms relaxed, at 0 K", "program": "dft", "known_error": "In our tests of r²SCAN on semiconductors and insulators without moments, the bulk modulus was typically 6% from the measured one (167 crystals), and the shear modulus 4%, mostly too high (57)."}, "notes": ["The constants are the independent ones, in Voigt's notation.", "The first three moduli are a polycrystal's, as Hill's means of Reuss's and Voigt's bounds, and they give the sound speeds and the Debye temperature. The hydrostatic bulk modulus is a single crystal's, in the limit of zero pressure. The minimum conductivity is Cahill's estimate of what vibrations alone would carry in the same solid fully disordered, at high temperature, and isn't the crystal's.", "An elastically stable crystal can still have unstable vibrations.", "The values leave out spin–orbit coupling.", "The remaining notes are on the crystal's structure and ground state.", "In an intermetallic compound, boride, carbide or silicide of a transition metal, the gap in r²SCAN can be too wide as well as too narrow."], "values": {"bulk_modulus_GPa": 253, "shear_modulus_GPa": 143, "young_modulus_GPa": 360, "poisson_ratio": 0.26, "elastically_stable": true, "elastic_constants_GPa": {"C11": 432, "C12": 164, "C44": 149}, "density_g_per_cm3": 13.5, "hydrostatic_bulk_modulus_GPa": 253, "bulk_modulus_bounds_GPa": [253, 253], "shear_modulus_bounds_GPa": [142, 143], "universal_anisotropy_index": 0.01, "bulk_over_shear_modulus": 1.77, "young_moduli_along_x_y_z_GPa": [342, 342, 342], "linear_compressibilities_along_x_y_z_per_TPa": [1.32, 1.32, 1.32], "longitudinal_sound_speed_km_per_s": 5.74, "transverse_sound_speed_km_per_s": 3.26, "mean_sound_speed_km_per_s": 3.62, "debye_temperature_K": 447, "minimum_lattice_thermal_conductivity_W_per_m_K": 1.2}, "structure": {"cell": {"a": 6.078}, "sites": [["Ta", "4a", 0, 0, 0], ["Mn", "4c", 0.25, 0.25, 0.25], ["Ir", "4d", 0.75, 0.75, 0.75], ["Al", "4b", 0.5, 0.5, 0.5]], "relaxed_in": "r²SCAN", "starting_structure": "a calculated one from the Open Quantum Materials Database"}, "ground_state": {"method": "r²SCAN", "program": "dft", "energy_above_hull_meV_per_atom": 0, "magnetic_order": "none"}, "run_times": {"this_property": ["r²SCAN relaxation in a fixed cell for the elastic constants, 2 runs (4 atoms, 17×17×17 k-mesh, 4 steps): 54 to 58 s each on 16 vCPUs (AMD EPYC)."]}}